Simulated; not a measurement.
{"formula": "Ba4CaSe5", "space_group": "R-3m", "property": "effective masses", "method": {"name": "r²SCAN+rVV10 without spin–orbit coupling or phonons, as the bare bands' conductivity masses, averaged over each edge's carriers at 300 K", "program": "The DFT code and BoltzTraP2 26.3.1", "known_error": "In our tests against HSE06 with spin–orbit coupling, r²SCAN's mean masses were 8% off for the electrons of 12 semiconductors and 13% off for the holes of nine, which were mostly too light."}, "notes": ["A carrier's mass is the harmonic mean over directions.", "The distance to the next band is the least at one k-point, among the states within 0.1 eV of the edge.", "Coordinates of k are in the reciprocal axes of the conventional cell.", "The remaining notes are on the crystal's structure and ground state.", "The gap in r²SCAN+rVV10 is typically 20 to 30% too narrow, by our tests."], "values": {"electron_mass_mₑ": 0.43, "electron_masses_by_direction_mₑ": {"in the ab plane": 0.42, "along c": 0.45}, "electron_density_of_states_mass_mₑ": 1.0, "effective_density_of_conduction_states_at_300_K_per_cm3": 2.7e+19, "conduction_bottom_at": "zone-boundary point k = (0, 0.5, 1)", "distance_to_the_next_conduction_band_eV": 0.46, "hole_mass_mₑ": 1.3, "hole_masses_by_direction_mₑ": {"in the ab plane": 1.2, "along c": 1.3}, "hole_density_of_states_mass_mₑ": 1.2, "effective_density_of_valence_states_at_300_K_per_cm3": 3.5e+19, "valence_top_at": "Γ", "distance_to_the_next_valence_band_eV": 0.03}, "structure": {"cell": {"a": 4.571, "c": 56.197}, "sites": [["Ba", "6c", 0, 0, 0.2013], ["Ba", "6c", 0, 0, 0.396], ["Ca", "3a", 0, 0, 0], ["Se", "3b", 0, 0, 0.5], ["Se", "6c", 0, 0, 0.0974], ["Se", "6c", 0, 0, 0.3053]], "relaxed_in": "r²SCAN+rVV10", "starting_structure": "a calculated one from the Alexandria database"}, "ground_state": {"method": "r²SCAN+rVV10", "program": "dft", "energy_above_hull_meV_per_atom": 27, "magnetic_order": "none"}, "run_times": {"this_property": ["r²SCAN+rVV10 single point with band energies (10 atoms, 25 k-points, bands at 24 k-points): 10 s on 4 vCPUs (AMD EPYC).", "r²SCAN+rVV10 single point with band energies, 5 runs (10 atoms, 25 k-points): from 14 s (bands at 135 k-points) to 26 s (bands at 248 k-points) on 16 vCPUs (AMD EPYC), summing to 96 s.", "BoltzTraP2, band interpolation and Boltzmann transport (10 atoms, 8 bands, 520 irreducible k-points): 22 s on 4 vCPUs (Intel Xeon).", "Together these used 28 vCPU-minutes."]}}